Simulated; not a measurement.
{"formula": "InSnSb", "space_group": "R3m", "property": "optical response and colour of a metal", "method": {"name": "r²SCAN+rVV10", "program": "dft", "known_error": "In our tests on 21 metals, its reflectance near 633 nm missed the measured one by 4 percentage points in the median, but by 19 to 28 in copper, TiN and AuAl₂, and in an earlier test by 38 in VN."}, "notes": ["The spectrum is that of independent particles, without local fields or spin–orbit coupling. The free electrons' damping isn't calculated, but taken as 0.1 eV. The transitions between bands are smeared by 0.1 eV, and their lifetimes, which would smooth peaks and dips, are left out.", "A reflectance is a flat surface's at normal incidence, and the colour is that of its mirror reflection in daylight. They and ε are means over polarisations. The film is free-standing and has that mean ε, and the sunlight is AM1.5G. The sphere is far smaller than the wavelength, and a value for a range is a mean over photon energy.", "The lowest plasmon is taken as the first energy at which ε₁ rises through zero with an ε₂ under 2, or under 5 if that zero is sharp. The strongest peak of energy loss can lie far higher. Over 8 eV ε₁ often grazes zero, so the plasmon can be many eV wide, and another zero could have counted. Its energy hasn't been tested against measurement."], "values": {"unscreened_plasma_energy_of_free_electrons_eV": 5.17, "least_unscreened_plasma_energy_over_polarisations_eV": 5.02, "polarisation_of_plasmon_and_onset": "none, as they are those of the mean ε", "lowest_plasmon_eV": 13.35, "interband_onset_eV": null, "reflectance_percent": {"450 nm": 75, "550 nm": 73, "633 nm": 73, "650 nm": 74}, "permittivity_at_633_nm": {"ε1": -20, "ε2": 30}, "interband_ε2": {"0.5 eV": 64, "0.75 eV": 68, "1 eV": 84, "1.25 eV": 67, "1.5 eV": 47, "2 eV": 29, "3 eV": 11, "5 eV": 4.0}, "plasmonic_quality_−ε1/ε2_at_633_nm": 0.67, "colour_CIELAB": {"L*": 88, "a*": 0, "b*": -1, "C*": 1}, "sunlight_absorbed_by_an_opaque_piece_percent": 26, "daylight_through_a_10_nm_film_percent": 13, "width_of_hyperbolic_range_eV": 0.0, "absorption_of_a_small_sphere_in_water_um2_per_um3": {"400 to 700 nm": 9.0, "700 to 1350 nm": 2.4}, "mean_interband_ε2_from_800_to_2500_nm": 66}, "structure": {"cell": {"a": 4.25, "c": 33.469}, "sites": [["In", "3a", 0, 0, 0], ["In", "3a", 0, 0, 0.1647], ["Sn", "3a", 0, 0, 0.2722], ["Sn", "3a", 0, 0, 0.7728], ["Sb", "3a", 0, 0, 0.3897], ["Sb", "3a", 0, 0, 0.5542]], "relaxed_in": "r²SCAN+rVV10", "starting_structure": "a calculated one from the Alexandria database"}, "ground_state": {"method": "r²SCAN+rVV10", "program": "dft", "energy_above_hull_meV_per_atom": 132, "magnetic_order": "none"}, "notes_on_the_results": {"notes": ["The free electrons' plasma energy is 5.17 eV (5.0 across c and 5.5 along c). The mean ε₁ first rises through zero at 0.68 eV, but with an ε₂ of 71 that is too damped to count as a plasmon. The lowest zero that is sharp, or has little loss, is the plasmon at 13.35 eV.", "Up to 8 eV, the mean ε₂ of the transitions between bands has a local peak of 84 at 1.0 eV. It is already over 1 at 0.3 eV, the lowest energy that is looked at, so no onset is given. A clear window, in which it stays under 1 just above the plasmon, is looked for only where the plasmon lies under 5 eV.", "At 633 nm, depending on the polarisation, it reflects 71% across c and 78% along c, a contrast of 8 points by the unrounded values.", "The absorption of a small sphere of it in water has no strong, clear peak between 0.5 and 5 eV, but rises to 103 μm² per μm³ by 5 eV. The sphere's plasmon needs ε₁ near −3.5 and a small ε₂.", "From 0.93 eV to 1.08 eV, ε₁ is negative for one polarisation and positive for another. But to count as hyperbolic it has to be larger in size than ε₂ in both, and no such range is 0.05 eV wide. Within that stretch it comes nearest at 0.99 eV, where ε is 6.9 + 69i across c and −14 + 121i along c."]}, "run_times": {"this_property": ["r²SCAN+rVV10 single point with independent-particle optics (6 atoms, 432 k-points, 91 bands, k·p interpolation between the k-points): 77 s on 4 vCPUs (AMD EPYC)."]}}